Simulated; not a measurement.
{"title": "A matched pair for the selective deposition of Ru: Ru(tmm)(CO)₃, with acetone as the inhibitor, on Ru(0001) and on SiO₂", "precursor": "Ru(tmm)(CO)₃ [tricarbonyl(trimethylenemethane)ruthenium]", "inhibitor": "acetone", "series": ["Selective deposition: Ru(tmm)(CO)₃ [tricarbonyl(trimethylenemethane)ruthenium], after each inhibitor, on two surfaces. The first is bare Ru(0001), and the second is amorphous SiO₂ with 4.1 OH per nm²"], "method": "Plane-wave PAW DFT, on periodic slabs. Learned potentials quenched any glass and proposed the poses and paths, and r²SCAN+rVV10 refined the lowest, so it gives the structures, bond lengths and charges. The other functionals' energies are single points on those structures, with hybrids only where the slab has a gap. A lower pose or path may exist, and only a few sorts of first reaction were searched. On a layer those were up to three sorts at what is left of the surface, and one attack on the inhibitor.", "known_errors": "Such calculations failed our test of whether they predict a measured selectivity. A kinetic rule, which we fixed beforehand, turned their energies into a call of growth on one surface, on the other, or with no selectivity. It was right for 22 of 50 published cases (44%), where always saying “no selectivity” is right for 25. Of the 25 selective cases it got 6 and had 3 backwards, and it called 9 of the other 25 selective. Where all the functionals agreed it was right for 19 of 38. On 24 further cases it got 11, as does that same guess. This tests the slabs, the energies and that rule together, and says nothing of any one energy's accuracy. The simpler comparisons of rates that are given here weren't tested themselves, and neither they nor the methods' agreement should be read as a forecast of whether or where a film grows. Each surface is one small, ideal patch, which is taken to stay as it is. A rate is that of the most reactive site that was found, however scarce, so a face with few such sites can seem as reactive as one with many. Steps, grain boundaries, dirt, later reactions, the precursor's decomposition in the gas and the growth of nuclei are left out, so a ratio of first steps' rates isn't a film's selectivity. This method's transition states missed our check against measurements: r²SCAN+rVV10 put 18 of 19, mostly of small molecules on silicon and metals, lower against the gas than experiments do, and was off by 0.38 eV on average (76% of their mean size, or 3.7 decades in a rate at 250 °C), and rev-vdW-DF2 by 0.30 eV (59%). A second check judged r²SCAN+rVV10's mean errors by pass marks that we fixed beforehand. Its measurements are mostly of small molecules, and its desorptions mostly of weakly bound ones, near 200 K. The 55 free-energy barriers to desorption from metals were 22% off, mostly too high, which passes, but is no better than guessing one value for all (rev-vdW-DF2 was 30% off, mostly too low, and misses). Without Au and Ag r²SCAN+rVV10's error is 32%, which would miss. The 31 on bare oxides and graphite were 18% off, which passes (rev-vdW-DF2 was 29% off, and misses). The 20 prefactors of desorption were 1.5 decades off, mostly too high, which only just passes, but is no better than guessing one value for all. The 16 free-energy barriers to a first reaction on metals were 26% off, mostly too low, which misses (rev-vdW-DF2 was 26% off, mostly too low, and misses). The 14 free-energy barriers to a layer's decomposition on metals were 51% off, mostly too high, which misses, and is no better than guessing one value for all (rev-vdW-DF2 was 50% off, and misses). The worst was four times too high, in a perfect layer that left its fragments no free site, and 3 more layers gave no value. The 10 chances that a precursor reacts at a collision were 4.2 decades off, too high in 8, which misses, and is no better than guessing one value for all (rev-vdW-DF2 was 4.0 decades off, too high in 8, and misses). About half of those references are our estimates from the dose that saturates a face, whereas the calculation is for its best site. The 12 chances that H₂ or CH₄ reacts at a collision with a metal were 1.6 decades off, too high in 12, which passes (rev-vdW-DF2 was 1.0 decades off, too high in 10, and passes). The 43 full layers' densities were 27% off, which misses. On metals the outcome was right for 42 of 43 molecules that react on heating, and 18 of 27 that leave whole, which misses. Another 5 of its slowest cases hadn't ended. No rate was checked for a precursor of Mo, Ru or Hf, on a native oxide, or for any precursor on a layer. The SiO₂ slab isn't in its lowest form. The values here count from the slab as it was prepared, unless they say otherwise.", "definitions": "Energies are electronic ones, in eV, with no zero-point term. A binding energy, a top and a reaction energy count from the surface and the molecule apart, and are negative where they lie lower. A reaction's top is its highest saddle, or what stands in for one, and its products may lie higher still. Its barrier is that top above the whole molecule's bound state, as it's given. No barrier was searched between that state and the gas or a path's start, so the desorption barrier is taken as the binding's size. A reaction's values are those of the site where its path was followed, and its product may lie lower at another. A table of the fastest reaction's rates takes each method's own fastest at each temperature. But on a layer each reaction's way in from the gas was followed too, and gives the top where it's the harder step. A star marks what is bound to the surface, and ·H a molecule or ligand that has taken up a hydrogen.", "rates": {"about": "Rates are by transition-state theory, from each named method's energies on r²SCAN+rVV10's structures, with a value for each temperature. The spread is the range of the methods' logarithms. rev-vdW-DF2 and optB88-vdW are close kin, so their agreement shows little. Gases are ideal, with their translation, rigid rotation, symmetry number and spin. Calculated vibrations are r²SCAN+rVV10's harmonic ones, of the whole molecule and of the surface's light atoms that it engages. A small imaginary one counts as real, and any under 50 cm⁻¹ is raised to that. Estimated vibrations come from a rule of ours, which turns a gas's rigid motions into soft vibrations and is fitted to calculated ones, so their prefactors are only typical ones. On 919 calculated states, most of them outside that fit, it misses the free energy's thermal part by 12% on average (about 13-fold in a rate at 280 °C), and by far more with bulky ligands, so it's shifted to match a like calculated state where there is one. For a bulky precursor that is bonded or reacting on an insulator's layer, that shift instead comes from fits of ours to how tightly its structure is held, made on about 4,000 calculated states. With each face left out in turn, they miss those states' thermal part by 5% on average (about threefold in a rate at 250 °C). They're less sure in the most crowded states, and at a top that is no saddle. On a conductor's layer the same fits are used, and are less sure, since they were made on insulators. They're corrected there by half of their mean miss on the clean face, for that precursor or else for others. Every site is taken to cover 0.2 nm², to match the calculated one, to ignore its neighbours and to trap each molecule that strikes it while it's empty. Desorption follows from that by detailed balance. “At once” marks a constant over kT/h, about 10¹³ s⁻¹, where this theory fails and no spread is given. A reaction's rate is how fast an unreacted site is converted for good, if that were its only reaction. A product can fall back until its by-product leaves, or until a further step uses it up, which is assumed to take a second. Only the time that a site spends unreacted is counted, unless a reaction's note says otherwise, so a rate can exceed that step's. An H atom that splits off an arriving molecule on a metal is assumed not to return. The rate includes the wait for a molecule, so it can't exceed the collisions, and methods that all reach that limit may still differ on the barrier. Tunnelling, other conformers and a weakly bound molecule's free gliding are left out, so the spread isn't the whole error. These are single steps on an ideal face, and not rates of growth.", "celsius": [150, 250, 350], "pressures_Pa": {"precursor": 10, "inhibitor": 100}}, "surfaces": {"Ru(0001)": {"is": "bare Ru(0001)", "work_function_eV": {"r²SCAN+rVV10": 5.15}}, "SiO₂": {"is": "amorphous SiO₂ with 4.1 OH per nm²", "note": "This is one patch of 1.5 nm² of one glass, whose sites differ from each other and from other patches'. It has strained small rings, and hollows about 5 Å deep.", "its_form_here": "These are the values of another form of the surface, 0.02 eV below the prepared one in r²SCAN+rVV10, to which it relaxed once a molecule was taken off.", "slab's_band_edges_from_the_vacuum_eV": {"r²SCAN+rVV10": {"highest_filled": -7.92, "lowest_empty": -1.73}, "HSE06-D3(BJ)": {"highest_filled": -8.86, "lowest_empty": -1.55}}}}, "precursor_on_the_clean_surfaces": {"Ru(0001)": {"cell": "1.01 nm², 64 atoms before the gas, 3×3 k-points and 540 eV", "doubts": ["Some of these results are doubtful; see the notes after them."], "whole_molecule": {"held_by": "10 bonds between its C and the face's Ru, 3 bonds between its Ru and the face's Ru and 1 bond between its O and the face's Ru", "shortest_distances_Å": {"its C to the face's Ru": 2.0, "its Ru to the face's Ru": 2.66, "its O to the face's Ru": 2.19}, "its_most_stretched_bond": "Ru–C, by 61%", "bader_charge_of_the_bound_molecule_e": -1.39, "binding_energy_eV": {"r²SCAN+rVV10": -4.17, "rev-vdW-DF2": -3.54, "optB88-vdW": -3.2, "spread": "0.97 eV (23%)"}, "vibrations": "calculated", "desorption": {"log10_prefactor_per_second_at_250_C": 18.9, "log10_rate_constant_per_second": {"r²SCAN+rVV10": [-32.3, -22.5, -15.8], "rev-vdW-DF2": [-24.7, -16.3, -10.7], "optB88-vdW": [-20.7, -13.1, -8.0], "spread": [11.6, 9.4, 7.8]}}}, "fastest_reaction_by_r²SCAN+rVV10_at_250_C": {"equation": "Ru(tmm)(CO)₃ → C₇H₅O₃Ru* + H*, by C–H scission", "doubts": ["Its top is the highest structure on the lowest way through all that DFT's search calculated, and may be no true saddle.", "Some of these results are doubtful; see the notes after them."], "sort": "scission of one of its C–H bonds", "lengths_at_its_top_Å": {"C–H, parting": 1.57}, "bader_charge_of_the_gas's_atoms_at_its_end_e": -1.74, "reaction_energy_eV": {"r²SCAN+rVV10": -4.55, "rev-vdW-DF2": -3.88, "optB88-vdW": -3.49, "spread": "1.06 eV (23%)"}, "vibrations": "calculated", "log10_prefactor_per_second_at_250_C": 13.1, "notes_on_the_results": {"doubts": ["An approximate top stands in for its transition state, so its rate is rough."]}}, "other_reactions": [{"equation": "Ru(tmm)(CO)₃ → Ru(tmm)(CO)₂* + CO*", "doubts": ["Some of these results are doubtful; see the notes after them."], "r²SCAN+rVV10": {"reaction_energy_eV": -4.26}, "notes_on_the_results": {"doubts": ["At 250 °C its product mostly falls back.", "Its top has no imaginary vibration among the atoms that were moved, so it's very flat, or needs more of the face to move.", "Its reaction energy is that of a lower form of the product, to which no way was calculated."]}}], "notes_on_the_results": {"doubts": ["The bound molecule has a bond far longer than in the gas (Ru–C, by 61%), so it's only loosely called whole. Its binding, and the barriers that count from it, are those of a molecule that has already opened or partly come apart."]}}, "SiO₂": {"cell": "1.45 nm², 101 atoms before the gas, 1×1 k-points and 540 eV", "whole_molecule": {"held_by": "1 hydrogen bond between its O and the face's H", "shortest_distances_Å": {"its O to the face's H": 2.04}, "bader_charge_of_the_bound_molecule_e": 0.04, "binding_energy_eV": {"r²SCAN+rVV10": -0.86, "rev-vdW-DF2": -0.73, "optB88-vdW": -1.06, "HSE06-D3(BJ)": -0.93, "ωB97M-V": -0.89, "spread": "0.33 eV (38%)"}, "vibrations": "calculated", "desorption": {"log10_prefactor_per_second_at_250_C": 17.6, "log10_rate_constant_per_second": {"r²SCAN+rVV10": [8.8, 10.5, 11.6], "rev-vdW-DF2": [10.3, 11.7, 12.7], "optB88-vdW": [6.3, 8.5, 9.9], "HSE06-D3(BJ)": [7.9, 9.8, 11.0], "ωB97M-V": [8.4, 10.2, 11.4], "spread": [4.0, 3.2, 2.8]}}}, "fastest_reaction_by_r²SCAN+rVV10_at_250_C": {"equation": "O–H* + Ru(tmm)(CO)₃ → O–Ru(CO)₃(tmm·H)*", "doubts": ["Some of these results are doubtful; see the notes after them."], "sort": "addition of the face's O–H to its tmm ligand and its Ru", "lengths_at_its_top_Å": {"O–H, parting": 1.51, "H–C, forming": 1.3, "Ru–O, forming": 3.41}, "bader_charge_of_the_gas's_atoms_at_its_end_e": 0.73, "reaction_energy_eV": {"r²SCAN+rVV10": -1.23, "rev-vdW-DF2": -1.05, "optB88-vdW": -1.39, "HSE06-D3(BJ)": -1.19, "ωB97M-V": -1.33, "spread": "0.34 eV (28%)"}, "vibrations": "calculated", "log10_prefactor_per_second_at_250_C": 12.0, "notes_on_the_results": {"doubts": ["By r²SCAN+rVV10 at 250 °C its product mostly falls back, so its rate rests on the assumed further step, and would be higher if that is quicker.", "Its reaction energy is that of a lower form of the product, to which no way was calculated."]}}, "other_reactions": [{"equation": "Ru(tmm)(CO)₃ → Ru(tmm)(CO)₂* + CO", "doubts": ["Some of these results are doubtful; see the notes after them."], "r²SCAN+rVV10": {"reaction_energy_with_the_by_product_in_the_gas_eV": 0.93}, "notes_on_the_results": {"doubts": ["Its saddle is very loose, or another motion's."]}}]}}, "inhibitor_on_the_clean_surfaces": {"Ru(0001)": {"cell": "1.01 nm², 64 atoms before the gas, 3×3 k-points and 540 eV", "whole_molecule": {"held_by": "1 bond between its C and the face's Ru and 2 bonds between its O and the face's Ru", "shortest_distances_Å": {"its C to the face's Ru": 2.13, "its O to the face's Ru": 2.16}, "its_most_stretched_bond": "C–O, by 17%", "bader_charge_of_the_bound_molecule_e": -0.61, "binding_energy_eV": {"r²SCAN+rVV10": -1.29, "rev-vdW-DF2": -1.06, "optB88-vdW": -1.05, "spread": "0.24 eV (19%)"}, "vibrations": "calculated", "desorption": {"log10_prefactor_per_second_at_250_C": 18.6, "log10_rate_constant_per_second": {"r²SCAN+rVV10": [3.7, 6.6, 8.5], "rev-vdW-DF2": [6.4, 8.8, 10.3], "optB88-vdW": [6.6, 8.9, 10.4], "spread": [2.9, 2.3, 1.9]}}}, "fastest_reaction_by_r²SCAN+rVV10_at_250_C": {"equation": "acetone → C₃H₅O* + H*, by C–H scission", "doubts": ["Some of these results are doubtful; see the notes after them."], "sort": "scission of one of its C–H bonds", "lengths_at_its_top_Å": {"C–H, parting": 1.39}, "bader_charge_of_the_gas's_atoms_at_its_end_e": -0.9, "reaction_energy_eV": {"r²SCAN+rVV10": -1.96, "rev-vdW-DF2": -1.62, "optB88-vdW": -1.48, "spread": "0.48 eV (24%)"}, "vibrations": "calculated", "log10_prefactor_per_second_at_250_C": 12.9, "notes_on_the_results": {"doubts": ["Its reaction energy is that of a lower form of the product, to which no way was calculated."]}}}, "SiO₂": {"cell": "1.45 nm², 101 atoms before the gas, 1×1 k-points and 540 eV", "whole_molecule": {"held_by": "2 hydrogen bonds between its O and the face's H", "shortest_distances_Å": {"its O to the face's H": 1.71}, "bader_charge_of_the_bound_molecule_e": 0.07, "binding_energy_eV": {"r²SCAN+rVV10": -1.16, "rev-vdW-DF2": -1.14, "optB88-vdW": -1.3, "HSE06-D3(BJ)": -1.2, "ωB97M-V": -1.14, "spread": "0.16 eV (14%)"}, "vibrations": "calculated", "desorption": {"log10_prefactor_per_second_at_250_C": 17.5, "log10_rate_constant_per_second": {"r²SCAN+rVV10": [4.9, 7.3, 8.9], "rev-vdW-DF2": [5.2, 7.6, 9.1], "optB88-vdW": [3.3, 6.0, 7.9], "HSE06-D3(BJ)": [4.4, 6.9, 8.6], "ωB97M-V": [5.1, 7.5, 9.1], "spread": [1.9, 1.6, 1.2]}}}, "fastest_reaction_by_r²SCAN+rVV10_at_250_C": {"equation": "O–H* + acetone → O–(acetone·H)*", "doubts": ["Some of these results are doubtful; see the notes after them."], "sort": "addition of the face's O–H across its C=O bond", "lengths_at_its_top_Å": {"O–H, parting": 1.42, "H–O, forming": 1.07, "C–O, forming": 2.08}, "bader_charge_of_the_gas's_atoms_at_its_end_e": 0.0, "reaction_energy_eV": {"r²SCAN+rVV10": -0.64, "rev-vdW-DF2": -0.5, "optB88-vdW": -0.57, "HSE06-D3(BJ)": -0.58, "ωB97M-V": -0.62, "spread": "0.14 eV (22%)"}, "vibrations": "calculated", "log10_prefactor_per_second_at_250_C": 11.7, "notes_on_the_results": {"doubts": ["By r²SCAN+rVV10 at 250 °C its product mostly falls back, so its rate rests on the assumed further step, and would be higher if that is quicker.", "Its reaction energy is that of a lower form of the product, to which no way was calculated."]}}, "other_reactions": [{"equation": "acetone → C₃H₆O*, with new covalent bonds", "r²SCAN+rVV10": {"reaction_energy_eV": -1.3}}]}}, "inhibitor_layers": {"Ru(0001)": {"form": "a layer of C₃H₅O from acetone, held by C–Ru and O–Ru bonds (acetone → C₃H₅O* + ½ H₂)", "molecules_in_the_cell": 7, "molecules_per_nm2": 4.4, "height_Å": 4.4, "bonds_to_the_face": {"C–Ru": {"for_each_molecule": 2.1, "mean_Å": 2.29}, "O–Ru": {"for_each_molecule": 1.3, "mean_Å": 2.17}}, "share_of_the_face_hidden_from_above": 0.93, "widest_opening_from_above_Å": 1.4, "widest_opening_with_one_missing_Å": 2.0, "energy_of_adding_the_first_eV": {"r²SCAN+rVV10": -1.31, "rev-vdW-DF2": -1.09, "optB88-vdW": -1.02, "spread": "0.29 eV (22%)"}}, "SiO₂": {"no_layer": "No layer was built, since by r²SCAN+rVV10 the whole molecule leaves within a second even at 100 °C, and no reaction that was found would leave a lasting product within an hour at 1 kPa and up to 400 °C."}}, "precursor_on_a_full_layer": {"Ru(0001)": {"cell": "1.57 nm², with 163 atoms in the slab and its layer, 2×2 k-points and a cutoff of 540 eV", "doubts": ["Some of these results are doubtful; see the notes after them."], "whole_molecule": {"held_by": "no bond or hydrogen bond, going by distances", "shortest_distances_Å": {"its H to an inhibitor's H": 2.17}, "height_of_its_Ru_above_the_undisturbed_layer's_highest_heavy_atom_Å": 1.7, "bader_charge_of_the_bound_molecule_e": -0.02, "binding_energy_eV": {"r²SCAN+rVV10": -0.72, "rev-vdW-DF2": -0.61, "optB88-vdW": -0.85, "spread": "0.24 eV (33%)"}, "vibrations": "estimated", "desorption": {"log10_prefactor_per_second_at_250_C": 17.6, "log10_rate_constant_per_second": {"r²SCAN+rVV10": [10.3, 11.7, 12.6], "rev-vdW-DF2": [11.6, 12.8, "at once"], "optB88-vdW": [8.8, 10.5, 11.6], "spread": [2.8, 2.3, null]}}}, "other_reactions": [{"equation": "Ru(tmm)(CO)₃ → C₇H₅O₃Ru* + H*, by C–H scission", "doubts": ["Its product was made from a whole precursor that had reached the metal, by moving one H atom, and no path to that form was searched.", "Some of these results are doubtful; see the notes after them."], "notes_on_the_results": {"doubts": ["Its saddle wasn't followed down to the reactants and the products.", "The search moved inhibitors by up to 3.7 Å across the face, and the energies include that. No barrier to those moves was calculated, so the layer may block more than this shows."]}}], "notes_on_the_results": {"doubts": ["The whole precursor also has a lower state between the inhibitors. In r²SCAN+rVV10 it lies at -1.66 eV from the gas, and a held structure on that way in at -0.25. The rates don't wait in it, and so may be too high where it's cool."]}}}, "precursor_on_a_layer_with_one_molecule_missing": {"Ru(0001)": {"cell": "1.57 nm², with 154 atoms in the slab and its layer, 2×2 k-points and a cutoff of 540 eV", "whole_molecule": {"held_by": "no bond or hydrogen bond, going by distances", "shortest_distances_Å": {"its H to an inhibitor's H": 2.15}, "height_of_its_Ru_above_the_undisturbed_layer's_highest_heavy_atom_Å": 2.1, "bader_charge_of_the_bound_molecule_e": -0.03, "binding_energy_eV": {"r²SCAN+rVV10": -0.68, "rev-vdW-DF2": -0.65, "optB88-vdW": -0.95, "spread": "0.30 eV (44%)"}, "vibrations": "estimated", "desorption": {"log10_prefactor_per_second_at_250_C": 17.6, "log10_rate_constant_per_second": {"r²SCAN+rVV10": [10.8, 12.1, 13.0], "rev-vdW-DF2": [11.1, 12.4, "at once"], "optB88-vdW": [7.5, 9.5, 10.7], "spread": [3.6, 2.9, null]}}}, "other_reactions": [{"equation": "Ru(tmm)(CO)₃ → C₇H₅O₃Ru* + H*, by C–H scission", "doubts": ["Its product was made from a whole precursor that had reached the metal, by moving one H atom, and no path to that form was searched.", "Some of these results are doubtful; see the notes after them."], "r²SCAN+rVV10": {"reaction_energy_eV": -2.79}, "notes_on_the_results": {"doubts": ["Its saddle wasn't followed down to the reactants and the products.", "The search moved inhibitors by up to 4.1 Å across the face, and the energies include that. No barrier to those moves was calculated, so the layer may block more than this shows."]}}], "notes_on_the_results": {"doubts": ["The whole precursor binds more strongly once it has entered between the inhibitors, which is listed as a reaction."]}}}, "comparison": {"about": "These are calculated steps on ideal slabs, and no forecast of whether or where a film grows, even where the methods agree. A rule that we built on such steps called 22 of 50 published cases of selective deposition rightly (44%), where always saying “no selectivity” gets 25. What follows comes from the same states as the rates above. The precursor's uptake is how often an empty site gains it for at least a second. Where the bound molecule stays that long, every collision is assumed to count, less any that a calculated saddle before that state turns back. Otherwise it's the collisions times the chance of its likeliest reaction that leaves its central atom there. It has a range where a product can fall back or carry that atom off, or where the whole molecule, if it ignored its neighbours, would fill most sites but leaves within a second, as the further step that uses that state up takes a second or no time. Where r²SCAN+rVV10 has a by-product leave within that second, its calculated exit is the further step, and gives no range. By our own criterion the inhibitor stays where a lone molecule takes the layer's form within 100 s at 100 Pa, and then can't return to the gas within a second. A form that loses an H to a metal, or an acidic one to a bare metallic nitride's N or a metal's adsorbed O (whose hop to the metal is assumed), stays instead unless it's over 0.2 eV uphill in free energy, with that H adsorbed or gone as H₂ at 0.1 Pa, and always where we lack the H's energy. The layer is then taken to be complete, unless heat removes one of its molecules, or takes one over the top of a scission on a metal (other than a β hydrogen's), within a second, which may only thin it, and the precursor then has no rate. Nor has it where a form that wouldn't last crosses such a top, or loses one of two fragments other than H, sooner than it returns to the gas. Otherwise, where no form stays the surface is taken to be clean, though a few molecules may still break there, and where only another form does, whose layer wasn't calculated, the precursor has no rate. A layer is full by our own cut-off on what a further molecule gains, and a missing molecule's site is as it was before the inhibitor came. Further bonds, cross-links and reactions of a molecule's leftover ligands are left out, and only a few sorts of loss were searched. A form that has given off a by-product is assumed not to return, though on a hydroxylated oxide it might, by taking a neighbouring OH's proton.", "the_inhibitor's_fate": {"Ru(0001)": {"note": "These leave out its decomposition, which has no calculated rate.", "r²SCAN+rVV10": ["stays unless it decomposes", "stays unless it decomposes", "stays unless it decomposes"], "rev-vdW-DF2": ["stays unless it decomposes", "stays unless it decomposes", "stays but may not fill its layer"], "optB88-vdW": ["stays unless it decomposes", "stays unless it decomposes", "stays but may not fill its layer"]}, "SiO₂": {"r²SCAN+rVV10": ["reacts too slowly to stay", "reacts too slowly to stay", "reacts too slowly to stay"], "rev-vdW-DF2": ["reacts too slowly to stay", "reacts too slowly to stay", "reacts too slowly to stay"], "optB88-vdW": ["reacts too slowly to stay", "reacts too slowly to stay", "reacts too slowly to stay"], "HSE06-D3(BJ)": ["reacts too slowly to stay", "reacts too slowly to stay", "reacts too slowly to stay"], "ωB97M-V": ["reacts too slowly to stay", "reacts too slowly to stay", "reacts too slowly to stay"]}}, "log10_of_the_precursor's_uptake_on_Ru(0001)_over_that_on_SiO₂": {"without the inhibitor": {"r²SCAN+rVV10": [7.6, 8.0, "7.0 to 9.6"], "rev-vdW-DF2": [8.5, "7.9 to 9.6", "7.5 to 11.0"], "optB88-vdW": [4.5, "4.7 to 6.4", "4.8 to 8.3"], "spread": [4.0, 3.3, 2.7]}}, "at_250_C": {"the inhibitor": "By r²SCAN+rVV10, on Ru(0001) the inhibitor stays unless it decomposes, and on SiO₂ it reacts too slowly to stay. On Ru(0001) no rate is given for the layer's loss by heat or H₂. The film's own surface is like Ru(0001), so in this model further doses of the inhibitor would fare on the film as they do there.", "without the inhibitor": "By r²SCAN+rVV10, on Ru(0001) the precursor binds by 4.2 eV and stays, and is assumed to be taken up at every collision, which is an upper limit, as any barrier on its way in is left out. On Ru(0001) its bound state already has a bond far longer than in the gas, and so is partly reacted. On SiO₂ the precursor is taken up by reacting (O–H* + Ru(tmm)(CO)₃ → O–Ru(CO)₃(tmm·H)*), at about 10^-4 s⁻¹. Its calculated uptake is at least tenfold faster on Ru(0001) by all 3 methods."}}, "run_times": {"about": "Measured hours of all the calculations that this pair draws on, most of which other records share. A card is a GPU.", "programs": ["dft", "dft", "PET-MAD-S 1.6.0", "simple-dftd3 1.7"], "r²SCAN+rVV10": {"core_hours": 1320.98}, "rev-vdW-DF2": {"core_hours": 214.19}, "optB88-vdW": {"core_hours": 182.53}, "HSE06-D3(BJ)": {"core_hours": 11.62, "card_hours": 0.05}, "ωB97M-V": {"core_hours": 31.44, "card_hours": 0.12}, "searches, and other runs": {"core_hours": 434.72, "card_hours": 0.26}}}